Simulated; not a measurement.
{"formula": "ZnScAlO4", "space_group": "Imma", "property": "lattice thermal conductivity", "of": {"temperature_K": 600}, "method": {"name": "the phonons' Boltzmann equation with three-phonon, four-phonon and isotope scattering, and wave-like tunnelling between branches, on forces from r²SCAN", "program": "The DFT code, phono3py 4.13 and FourPhonon 1.3, with our own scripts for the force constants", "known_error": "In our test of r²SCAN near 300 K on 44 crystals that are bonded in three dimensions, it lay typically 13% above single crystals' measured values and 50% above polycrystals', and one in ten was off by a factor of 2."}, "notes": ["The crystal is taken as perfectly ordered, and any mixing of its elements on one kind of site, as in a solid solution, would usually lower the conductivity, and greatly if their masses differ widely.", "The conductivity is a mean over directions, for the perfect lattice as it is at 0 K, whether or not that survives to this temperature.", "The force constants were fitted to the forces in 100 randomly displaced supercells, with Born charges found by perturbation theory with r²SCAN.", "The strongest bonds set the cubic forces' share, which says little of a loosely held atom.", "The carriers' medians are weighted by the heat that each mode carries, and that of the free path needn't be the product of the other two. These medians follow whichever modes still carry the heat, so more scattering can raise them.", "Branches are counted from the lowest at each wavevector.", "The phonons' mesh has 630 wavevectors, and a listed mode's share of the heat is that of all its equivalent wavevectors together. The modes nearest Γ also stand for the longer waves that the mesh misses, so their shares, and those of the lowest frequencies, depend on the mesh.", "Tunnelling between branches is in the conductivity, and is left out of the shares of the heat and of the medians.", "An element's sites are numbered in the order in which the structure lists them.", "Wavevectors q are in the reciprocal axes of the conventional cell.", "The remaining notes are on the crystal's structure and ground state.", "The gap in r²SCAN is typically 20 to 30% too narrow, by our tests."], "structure": {"cell": {"a": 5.839, "b": 6.059, "c": 8.416}, "sites": [["Zn", "4e", 0, 0.25, 0.6237], ["Sc", "4a", 0, 0, 0], ["Al", "4c", 0.25, 0.25, 0.25], ["O", "8h", 0, 0.0345, 0.248], ["O", "8i", 0.2387, 0.25, 0.0226]], "relaxed_in": "r²SCAN", "starting_structure": "a calculated one from the Alexandria database"}, "values": {"conductivity_W_per_m_K": 7.0, "conductivity_by_axis_W_per_m_K": {"a": 7.0, "b": 7.1, "c": 6.9}, "isotopically_pure_conductivity_W_per_m_K": 7.0, "conductivity_in_100_nm_grains_W_per_m_K": 4.9, "conductivity_by_axis_within_one_100_nm_grain_W_per_m_K": {"a": 4.9, "b": 5.2, "c": 4.7}, "frequency_below_which_heat_is_carried_in_100_nm_grains_cm-1": {"50%": 102, "90%": 278}, "percent_of_heat_by_the_lowest_three_branches_in_100_nm_grains": 68, "lattice_thermal_diffusivity_mm2_per_s": 2.0, "isochoric_heat_capacity_MJ_per_m3_K": 3.57, "heat_carriers": {"median_free_path_nm": 33, "median_speed_km_per_s": 4.1, "median_lifetime_ps": 7.3, "percent_of_heat_capacity_that_carries_half_the_heat": 0.48}, "frequency_below_which_heat_is_carried_cm-1": {"50%": 81, "90%": 248}, "percent_of_heat_by_frequency_cm-1": {"0 to 50": 24, "50 to 100": 39, "100 to 150": 16, "150 to 200": 3, "200 to 250": 9, "250 to 300": 4, "300 to 350": 1, "over 350": 5}, "percent_of_heat_by_branch": {"1": 25, "2": 35, "3": 18, "4": 1, "5": 0, "6": 1, "7 to 42": 20}, "modes_that_carry_the_most_heat": [{"branch": 2, "at": "q = (1/9, 0, 0)", "equivalent_wavevectors": 2, "frequency_cm-1": 32, "speed_km_per_s": 5.0, "lifetime_ps": 65, "percent_of_heat": 3.4}, {"branch": 2, "at": "q = (0, 1/7, 0)", "equivalent_wavevectors": 2, "frequency_cm-1": 40, "speed_km_per_s": 5.0, "lifetime_ps": 45, "percent_of_heat": 3.2}, {"branch": 2, "at": "q = (0, 0, 1/5)", "equivalent_wavevectors": 2, "frequency_cm-1": 40, "speed_km_per_s": 4.9, "lifetime_ps": 43, "percent_of_heat": 3.0}, {"branch": 3, "at": "q = (1/9, 0, 1/5)", "equivalent_wavevectors": 4, "frequency_cm-1": 84, "speed_km_per_s": 7.8, "lifetime_ps": 10, "percent_of_heat": 2.9}, {"branch": 2, "at": "q = (1/9, 1/7, 1/5)", "equivalent_wavevectors": 8, "frequency_cm-1": 63, "speed_km_per_s": 4.7, "lifetime_ps": 16, "percent_of_heat": 2.8}, {"branch": 2, "at": "q = (1/9, 1/7, 0)", "equivalent_wavevectors": 4, "frequency_cm-1": 50, "speed_km_per_s": 4.7, "lifetime_ps": 27, "percent_of_heat": 2.6}, {"branch": 3, "at": "q = (1/9, 0, 0)", "equivalent_wavevectors": 2, "frequency_cm-1": 52, "speed_km_per_s": 8.0, "lifetime_ps": 18, "percent_of_heat": 2.4}, {"branch": 3, "at": "q = (0, 0, 1/5)", "equivalent_wavevectors": 2, "frequency_cm-1": 61, "speed_km_per_s": 7.5, "lifetime_ps": 14, "percent_of_heat": 2.3}], "heat_capacity_weighted_anharmonic_linewidth_percent_of_frequency": 3.9, "cubic_forces_at_classical_thermal_displacements_percent_of_harmonic": 20, "four_phonon_percent_of_heat_carrying_phonons_scattering": 8, "tunnelling_percent_of_conductivity": 11}, "ground_state": {"method": "r²SCAN", "program": "dft", "energy_above_hull_meV_per_atom": 72, "magnetic_order": "none"}, "notes_on_the_results": {"notes": ["The conductivity would be 8% higher without four-phonon scattering, and unchanged in the relaxation-time approximation.", "Our own correction for the longest sound waves, which phono3py's mesh samples poorly, gives 14% of the conductivity.", "The grains' walls are taken to scatter every phonon. The conductivity in grains includes 0.78 W/(m K) of tunnelling, which was calculated again with the walls' scattering added to the modes' widths. The values by axis within one grain include tunnelling.", "Tunnelling isn't calculated again for the mean values without four-phonon scattering and with one isotope of each element, but is held at 0.78 W/(m K).", "By the fitted force constants, the lowest optical mode at Γ is 140 cm⁻¹, with 69% of its kinetic energy on Sc, 16% on Al and 12% on O (12% on O1); and the lowest mode of the waves that double the cell, at q = (1/2, 0, 1/2), is 102 cm⁻¹, moving the atoms mostly along b, with 46% of its kinetic energy on Sc, 35% on Zn and 18% on O (13% on O2). A mode can be low because its atoms are heavy, so these shares needn't show which atom is held most loosely.", "A separate calculation of its harmonic spectrum, by frozen waves, found no imaginary mode at its own wavevectors."]}, "run_times": {"this_property": ["Drawing of randomly displaced supercells: 2 s on 4 vCPUs (Intel Xeon).", "r²SCAN single point, 64 runs: from 13 s (42 atoms, 2×2×2 k-mesh) to 24 s (56 atoms, 2×2×2 k-mesh) on 4 vCPUs (AMD EPYC), summing to 19 min.", "r²SCAN single point, 40 runs: from 7 s to 19 s (both of those: 70 atoms, 6 k-points) on 16 vCPUs (AMD EPYC), summing to 7.0 min.", "r²SCAN DFPT permittivity and Born charges with their ground state (14 atoms, 4×4×4 k-mesh, further k-points of its own for the field's response): 19 s on 16 vCPUs (AMD EPYC).", "phono3py and FourPhonon, phonon Boltzmann transport with three-phonon scattering and randomly sampled four-phonon processes, after a fit of force constants to given forces (14 atoms, 630 three-phonon q-points): 3.9 min on 16 vCPUs (AMD EPYC).", "Together these used 4.2 vCPU-hours."]}}